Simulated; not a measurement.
{"formula": "Ti5C4N", "space_group": "R-3m", "property": "surface energy and work function", "of": {"face": "(1 0 -1 1)", "terminations": ["half a plane of C, with Ti at 0.26 Å and N at 0.53 Å beneath it as cut", "half a plane of C, with Ti at 0.26 Å, C at 0.52 Å, Ti at 0.79 Å, C at 1.05 Å, Ti at 1.32 Å and C at 1.58 Å beneath it as cut"]}, "method": {"name": "r²SCAN on a slab", "program": "dft", "known_error": "In our r²SCAN tests, work functions were 0.2 eV too low on average and up to 0.7 (37 faces of 16 crystals), and five elements' mean surface energies within 21% of measurement; compounds' are untested."}, "notes": ["The surface stress is rough: in our test on one face of a metal, it went from 0.8 to 1.9 N/m with the mesh and the thickness.", "The cut leaves half of one plane on each side, and a face that ends in a whole plane can have very different values.", "The cut breaks 44.8 Ti–Ti (3.03 to 3.08 Å), 26.3 Ti–C (2.12 to 2.19 Å) and 7.9 Ti–N (2.17 Å) bonds per nm², for the two new faces together.", "The slab's two sides differ, so its energy and stress are their means, and any pair of numbers is in the order of the terminations.", "The slab is bare and stoichiometric. A learned potential (PET-OMat) chose its cut and starting positions, from which r²SCAN relaxed it, with its middle held. A reconstruction may have been missed, and no other thickness was tried."], "caution": "The crystal's structure or ground state is in some doubt; see the notes after the results.", "structure": {"cell": {"a": 3.049, "c": 37.266}, "sites": [["Ti", "3a", 0, 0, 0], ["Ti", "6c", 0, 0, 0.2006], ["Ti", "6c", 0, 0, 0.3996], ["C", "6c", 0, 0, 0.1011], ["C", "6c", 0, 0, 0.2997], ["N", "3b", 0, 0, 0.5]], "relaxed_in": "r²SCAN", "starting_structure": "a calculated one, made by putting other elements into a structure from the Materials Project or the Crystallography Open Database and relaxing it with the learned potential PET-OMat", "slab": {"atoms": 80, "thickness_A": 10.5, "surface_cell": {"a": 6.1, "b": 12.55, "gamma": 97.0}}}, "values": {"mean_surface_energy_J_per_m2": 3.8, "work_function_eV": [4.01, 4.34], "mean_tensile_surface_stress_averaged_over_directions_N_per_m": -1.4, "outer_atoms_move_out_from_slab_middle_A": [{"C": -0.11}, {"C": -0.11}]}, "ground_state": {"method": "r²SCAN", "program": "dft", "energy_above_hull_meV_per_atom": 8, "magnetic_order": "none"}, "notes_on_the_results": {"notes": ["Another cut of this face gives 4.03 J/m², as the mean of its two sides.", "Another cut of this face gives 3.76 J/m², as the mean of its two sides.", "Another cut of this face gives 3.84 J/m².", "The remaining notes are on the crystal's structure and ground state.", "The crystal lies 8 meV per atom above another structure of this formula, one from Alexandria in space group Immm."]}, "run_times": {"this_property": ["The learned potential PET-OMat, first guess at the structure, which DFT may not use (10 atoms): 11 s on 4 vCPUs (Intel Xeon).", "The learned potential PET-OMat, screening and relaxations of candidate slabs, 3 runs (at most 112 atoms): from 29 s (1 face) to 2.0 min (14 faces) on 16 vCPUs, summing to 3.7 min.", "r²SCAN relaxation in a fixed cell, 6 runs (cell with vacuum): from 14 s (20 atoms, 84 k-points, 5 steps) to 3.3 min (80 atoms, 18 k-points, 6 steps) on 16 vCPUs, summing to 8.9 min.", "r²SCAN single point, 2 runs: 84 s (50 atoms, 72 k-points, cell with vacuum) and 97 s (10 atoms, 2,232 k-points) on 4 vCPUs.", "r²SCAN single point, 8 runs: from 10 s (20 atoms, 198 k-points, cell with vacuum) to 3.0 min (80 atoms, 45 k-points, cell with vacuum) on 16 vCPUs (AMD EPYC), summing to 11 min.", "Together these used 6.6 vCPU-hours.", "These runs were for 6 cuts of its faces together."]}}